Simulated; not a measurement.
{"formula": "Zr4GaC2As", "space_group": "P-6m2", "property": "relaxed structure and formation energy", "method": {"name": "r²SCAN", "program": "dft", "known_error": "On alloys and other crystals with few anions or none in our tests, it missed measured formation enthalpies by 0.05 eV per atom and volumes by 1.5% on average. Its competing phases and elements may have used any of our builds. Put on one zero, their energies agreed within 0.13 meV per atom in nine of ten, but about one magnetic run in fifty ended in another state."}, "notes": ["A learned potential took the relaxation's first steps, and DFT finished it. No distortion of lower symmetry was looked for, except any that an order of spins or orbitals brings, so the crystal may be unstable against one.", "The hull is built from a list of measured and predicted phases of these elements, in the same method. Most of those were relaxed by a learned potential and then loosely by DFT, which in a few left the potential's cell as it was.", "In our tests the cohesive energies of 22 transition metals missed by 0.4 eV per atom on average, and a compound carries its elements' errors in proportion.", "The states at the Fermi level are averaged over about 0.1 eV.", "A label such as Zr1 counts that element's sites, in the structure's order.", "Our list of phases has no other structure of this formula, so none was compared."], "structure": {"cell": {"a": 3.409, "c": 13.316}, "sites": [["Zr", "2g", 0, 0, 0.3559], ["Zr", "2h", "1/3", "2/3", 0.1664], ["Ga", "1a", 0, 0, 0], ["C", "2i", "2/3", "1/3", 0.2601], ["As", "1d", "1/3", "2/3", 0.5]], "relaxed_in": "r²SCAN", "before_relaxation": {"source": "a calculated one from the Open Quantum Materials Database", "space_group": "P-6m2", "cell": {"a": 3.4, "c": 13.503}, "sites": [["Zr", "2g", 0, 0, 0.3536], ["Zr", "2h", "1/3", "2/3", 0.1667], ["Ga", "1a", 0, 0, 0], ["C", "2i", "2/3", "1/3", 0.2588], ["As", "1d", "1/3", "2/3", 0.5]]}}, "values": {"formation_energy_eV_per_atom": -0.97, "energy_above_hull_meV_per_atom": 51, "cohesive_energy_eV_per_atom": 6.43, "band_gap_eV": 0.0, "states_at_fermi_level_per_eV_per_atom": 0.42, "unenhanced_sommerfeld_coefficient_mJ_per_K2_per_mol_of_atoms": 1.0, "density_g_per_cm3": 6.61, "volume_Å3_per_atom": 16.75, "magnetic_order": "none", "dimensions_of_bonding": 3, "is_polar": false, "nearest_neighbours_Å": {"Zr–C": 2.33, "Zr–As": 2.75, "Zr–Ga": 2.96}, "neighbours": {"Zr1": "3 C at 2.35 Å, 3 As at 2.75 Å and 9 Zr (3 at 3.20 and 6 at 3.41 Å) [ZrC₃As₃ octahedron, angles 77 to 95°]", "Zr2": "3 C at 2.33 Å, 3 Ga at 2.96 Å and 9 Zr (3 at 3.20 and 6 at 3.41 Å)", "Ga": "6 Zr at 2.96 Å [distorted trigonal prism]", "C": "6 Zr (3 at 2.33 and 3 at 2.35 Å)", "As": "6 Zr at 2.75 Å"}, "shortest_distances_of_other_pairs_Å": {"Ga–Ga": 3.41}, "lowest_mixture_of_other_formulas": [{"formula": "Zr4GaC3", "space_group": "P6_3/mmc", "share_of_atoms": 0.4, "formation_energy_eV_per_atom": -0.941, "structure_is_from": "OQMD"}, {"formula": "Zr6C4As", "space_group": "Cmcm", "share_of_atoms": 0.275, "formation_energy_eV_per_atom": -1.064, "structure_is_by_analogy": true}, {"formula": "ZrAs", "space_group": "P6_3/mmc", "share_of_atoms": 0.2, "formation_energy_eV_per_atom": -1.332, "structure_is_from": "the Materials Project"}, {"formula": "Zr2Ga3", "space_group": "Fdd2", "share_of_atoms": 0.125, "formation_energy_eV_per_atom": -0.686, "structure_is_from": "the Materials Project"}], "energy_above_that_mixture_meV_per_atom": 51}, "notes_on_the_results": {"notes": ["Through its 3 C and 3 As, Zr1 shares a face with 1 Zr, edges with 9 Zr, and corners with 9 Zr (Zr–C/As–Zr 138 to 179°). Through its 3 C, Zr2 shares edges with 3 Zr, and corners with 9 Zr (Zr–C–Zr 94 to 179°). That count leaves out Ga.", "The formation energy is relative to ω-Zr (lower in r²SCAN than its usual form), α-Ga, graphite and black As (not its usual form).", "No lower state came from starting with parallel spins."]}, "run_times": {"relaxation_and_ground_state": ["The learned potential PET-MAD, first guess at the structure, which DFT may not use (8 atoms): 15 s on 4 vCPUs (AMD EPYC).", "r²SCAN single point, 5 runs (8 atoms): from 11 s (300 k-points, light settings) to 20 s (900 k-points) on 4 vCPUs (AMD EPYC), summing to 70 s.", "r²SCAN relaxation (8 atoms, 363 k-points, 5 steps): 16 s on 4 vCPUs (AMD EPYC).", "r²SCAN relaxation (8 atoms, 900 k-points, 5 steps): 11 s on 16 vCPUs (AMD EPYC).", "r²SCAN single point with band energies (8 atoms, 432 k-points, bands at 144 k-points): 26 s on 4 vCPUs (AMD EPYC).", "Together these used 11 vCPU-minutes."]}}